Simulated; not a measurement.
{"formula": "TlHgCl3", "space_group": "Pnma", "property": "lattice thermal conductivity", "of": {"temperature_K": 600}, "method": {"name": "the phonons' Boltzmann equation with three-phonon, four-phonon and isotope scattering, and wave-like tunnelling between branches, on forces from r²SCAN+rVV10", "program": "The DFT code, phono3py 4.13 and FourPhonon 1.3, with our own scripts for the force constants", "known_error": "In our tests near 300 K, some in PBEsol, crystals that were too anharmonic for this method or had imaginary modes came out at 0.3 to 4 times the measured value."}, "notes": ["The crystal is taken as perfectly ordered, and any mixing of its elements on one kind of site, as in a solid solution, would usually lower the conductivity, and greatly if their masses differ widely.", "Wavevectors q are in the reciprocal axes of the conventional cell.", "The vibrations are calculated without spin–orbit coupling, which can shift them with such heavy atoms.", "The remaining notes are on the crystal's structure and ground state.", "Without spin–orbit coupling, the gap in r²SCAN+rVV10 of a halide of Tl or Pb is typically about 10% too narrow."], "caution": "Some of these results are doubtful; see the notes after them.", "structure": {"cell": {"a": 8.911, "b": 4.275, "c": 14.072}, "sites": [["Tl", "4c", 0.0601, 0.25, 0.1704], ["Hg", "4c", 0.3268, 0.25, 0.95], ["Cl", "4c", 0.2201, 0.25, 0.7909], ["Cl", "4c", 0.3441, 0.25, 0.5134], ["Cl", "4c", 0.4594, 0.25, 0.1044]], "relaxed_in": "r²SCAN+rVV10", "starting_structure": "a calculated one from the Materials Project"}, "values": {"conductivity_W_per_m_K": null}, "ground_state": {"method": "r²SCAN+rVV10", "program": "dft", "energy_above_hull_meV_per_atom": 0, "magnetic_order": "none"}, "notes_on_the_results": {"notes": ["The conductivity isn't settled, since in displacements as large as thermal motion's at 600 K the cubic forces are 37.0% of the harmonic ones, and we trust force constants of the lattice at rest only up to 30%. The fitted force constants give no imaginary phonon.", "Its phonons' widths are on average 31.6% of their frequencies, counting none as over 100%, where we trust this perturbation theory only up to 8%. Without four-phonon scattering, whose calculated rates are unsure once they are so high, the mean width would be 18.6%. The solution itself came to 0.30 W/(m K), as a mean over directions. That and the figures below may be far off, and count as no values. In our tests, crystals that were too anharmonic mostly came out at 0.4 to 0.9 times their measured conductivities, but CuI at 4 times. The force constants were fitted to the forces in 70 randomly displaced supercells, with Born charges found by perturbation theory with r²SCAN.", "By direction, the solution came to 0.27 W/(m K) along a, 0.29 along b and 0.32 along c.", "The heat capacity is 1.53 MJ/(m³ K). In displacements as large as classical thermal motion's, the cubic forces are 37% of the harmonic ones. The strongest bonds set that figure, which says little of a loosely held atom. Over all the modes, most of which carry little heat, the phonons' widths are on average 31.6% of their frequencies, and would be 18.6% without four-phonon scattering. Four-phonon collisions make 32% of the scattering of those that carry the heat.", "Half of the heat is carried by phonons below 19 cm⁻¹, and nine tenths below 107, in a spectrum that reaches 285 and whose widest gap runs from 187 to 232. Half is carried by free paths of over 3.7 nm, in modes that hold 0.69% of the heat capacity. Half is carried by phonons that are faster than 1.1 km/s, and half by those that live longer than 2.9 ps. These medians follow whichever modes still carry the heat, so more scattering can raise them.", "By frequency, in steps of 20 cm⁻¹ from zero, the shares of the heat are 51, 29, 6, 1, 2, 3, 2 and 3%, with 3% above 160. By branch, counted from the lowest at each wavevector, the first 6 carry 28, 18, 11, 3, 12 and 1%, and the other 54 together 27%.", "These are the 8 modes with the largest shares of the heat on this mesh of 273 wavevectors, each with its number of equivalent wavevectors, its frequency, speed and lifetime, and their joint share: branch 5 at q = (0, 0, 1/3), ×2, 20 cm⁻¹, 2.4 km/s, 4.8 ps, 4.1%; branch 5 at q = (1/7, 0, 1/3), ×4, 23 cm⁻¹, 2.2 km/s, 3.0 ps, 3.1%; branch 3 at q = (1/7, 0, 0), ×2, 10 cm⁻¹, 1.8 km/s, 11 ps, 3.0%; branch 1 at q = (1/7, 1/13, 1/3), ×8, 12 cm⁻¹, 1.1 km/s, 6.6 ps, 2.6%; branch 2 at q = (1/7, 1/13, 0), ×4, 10 cm⁻¹, 1.2 km/s, 9.4 ps, 2.5%; branch 1 at q = (0, 0, 1/3), ×2, 10 cm⁻¹, 1.2 km/s, 12 ps, 2.4%; branch 1 at q = (1/7, 0, 1/3), ×4, 10 cm⁻¹, 1.1 km/s, 9.0 ps, 2.3%; branch 1 at q = (0, 1/13, 0), ×2, 8 cm⁻¹, 1.3 km/s, 13 ps, 2.3%. The modes nearest Γ also stand for the longer waves that the mesh misses, so their shares, and those of the lowest frequencies, depend on the mesh. The four-phonon rates are sampled at random, so the lifetime and share of a mode that is scattered mostly that way can be far off.", "It would be 17% higher without four-phonon scattering, the same with one isotope of each element, and the same by relaxation times, which treat every collision as resisting the flow. Tunnelling between modes gives 68% of it, or 0.20 W/(m K), which is left out of the shares of the heat above. Our own correction for the longest sound waves, which phono3py's mesh samples poorly, gives 5% of the conductivity. In grains of 100 nm, whose walls scatter every phonon, it is 0.29 W/(m K), or 97% as much. That includes 0.20 W/(m K) of tunnelling, which was calculated again with the walls' scattering added to the modes' widths. Of the heat in those grains, tunnelling aside, half is carried below 20 cm⁻¹ and nine tenths below 111, and the lowest three branches carry 56%. With tunnelling, the conductivity within such a grain is 0.27 W/(m K) along a, 0.28 along b and 0.32 along c. Tunnelling isn't calculated again for the mean values without four-phonon scattering and with one isotope of each element, but is held at 0.20 W/(m K).", "By the fitted force constants, the lowest optical mode at Γ is 22 cm⁻¹, moving the atoms mostly along b, with 70% of its kinetic energy on Hg, 20% on Tl and 10% on Cl; and the lowest mode of the waves that double the cell, at q = (0, 0, 1/2), is 14 cm⁻¹, moving the atoms mostly along a, with 43% of its kinetic energy on Tl, 40% on Hg and 18% on Cl. Under 40 cm⁻¹ the fit can be off by tens of cm⁻¹, and can hide a weak instability. A mode can be low because its atoms are heavy, so these shares needn't show which atom is held most loosely.", "At 600 K its phonons are strongly damped. Heat then also shifts their frequencies, which is left out, and can change the value by a third or more.", "A separate calculation of its harmonic spectrum, by frozen waves, found no imaginary mode at its own wavevectors."]}, "run_times": {"this_property": ["Drawing of randomly displaced supercells: 1 s on 4 vCPUs (AMD EPYC).", "r²SCAN+rVV10 single point, 74 runs: from 7 s (80 atoms, 2 k-points) to 33 s (100 atoms, 4 k-points) on 16 vCPUs, summing to 18 min.", "r²SCAN DFPT permittivity and Born charges with their ground state (20 atoms, 36 k-points, further k-points of its own for the field's response): 20 s on 16 vCPUs (AMD EPYC).", "phono3py and FourPhonon, phonon Boltzmann transport with three-phonon scattering and randomly sampled four-phonon processes, after a fit of force constants to given forces (20 atoms, 273 three-phonon q-points): 5.8 min on 16 vCPUs (AMD EPYC).", "Together these used 6.5 vCPU-hours."]}}